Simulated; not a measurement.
{"formula": "Ca3Ag2Si4O14", "space_group": "C2/c", "property": "refractive index and optical absorption", "method": {"name": "r²SCAN by independent particles, moved to HSE06's gap, without excitons, local fields, phonons or spin–orbit coupling", "program": "dft", "known_error": "In our tests on 54 crystals with direct gaps over 1.2 eV, it missed the refractive index measured below the gap by 3% on average, while Abbe numbers were about a quarter too high, and absorption near the edge was often only half the measured."}, "notes": ["The onsets share the error of HSE06's gap. In our one test on a compound with trivalent Cu, Ag or Au, the mixed-valent AgO, HSE06's gap was a few tenths of an eV narrower than the measured one, though it often overstates other metals' gaps between d levels.", "The remaining notes are on the crystal's structure and ground state.", "In our tests on oxides and fluorides of Cu or Ag that is beyond divalent, the gap in r²SCAN was typically 45 to 65% narrower than HSE06's, which may itself be too wide."], "values": {"refractive_index_at_long_wavelengths": 1.92, "electronic_permittivity": 3.68, "refractive_index_at_589_nm": 2.02, "refractive_index_at_589_nm_by_polarisation": {"perpendicular to the bc plane": 1.95, "along b": 2.0, "along c": 2.11}, "birefringence_at_long_wavelengths": 0.118, "birefringence_at_589_nm": 0.157, "abbe_number": null, "onset_of_direct_absorption_at_1_per_μm_eV": 2.68, "onset_above_band_gap_eV": 0.2, "onset_of_direct_absorption_at_10_per_μm_eV": 3.47, "direct_absorption_at_589_nm_per_μm": 0, "efficiency_of_an_ideal_solar_cell_0.5_μm_thick_by_direct_absorption_percent": 8.8}, "structure": {"cell": {"a": 16.921, "b": 7.84, "c": 10.272, "beta": 122.14}, "sites": [["Ag", "4a", 0, 0, 0], ["Ag", "4e", 0, 0.2342, 0.25], ["Ca", "4e", 0, 0.664, 0.25], ["Ca", "8f", 0.1987, 0.0446, 0.9694], ["Si", "8f", 0.1281, 0.3685, 0.1379], ["Si", "8f", 0.183, 0.2683, 0.6662], ["O", "8f", 0.0497, 0.4264, 0.1742], ["O", "8f", 0.0677, 0.047, 0.2215], ["O", "8f", 0.0982, 0.2407, 0.9983], ["O", "8f", 0.112, 0.1372, 0.5337], ["O", "8f", 0.1716, 0.4625, 0.5968], ["O", "8f", 0.1827, 0.2775, 0.8211], ["O", "8f", 0.2166, 0.2998, 0.306]], "relaxed_in": "r²SCAN", "starting_structure": "a calculated one from the Materials Project"}, "ground_state": {"method": "r²SCAN", "program": "dft", "energy_above_hull_meV_per_atom": 63, "magnetic_order": "none"}, "notes_on_the_results": {"notes": ["Every transition is moved up by 1.22 eV, which makes the least direct gap 2.52 eV, as in HSE06. The band gap in HSE06 is 2.49 eV, and without phonons nothing is absorbed between the two.", "The transition across r²SCAN's least direct gap, at Γ, is forbidden or nearly so: its Kane energy 2|p|²/m is under 0.01 eV. No transition at that point up to 3.0 eV higher has a mean Kane energy of 1 eV.", "Some polarisation reaches 1 per μm at 2.57 eV, and at 2.75 eV all of them do, a spread of 0.17 eV. The first polarisation lies along b and the last at 58° from c, 90° apart. In between, the strongest absorption falls back to 1.1 per μm, at 2.67 eV.", "Up to 10 eV, the mean ε₂, smoothed by 0.1 eV, has a peak of 4.5 at 4.3 eV.", "The mean index rises by 0.1330 from 656 to 486 nm, for an Abbe number of 7.7, which doesn't count, since the crystal absorbs at or near those wavelengths.", "Sunlight (AM1.5G) offers 6.4 mA/cm² above the band gap of 2.49 eV, of which a film 500 nm thick on a mirror, with no reflection at its front, absorbs 4.4. With only the radiative loss of a perfect absorber with that gap, a film's efficiency would be 8.8%.", "In hindsight, the test on AgO probably shows no error of HSE06's."]}, "run_times": {"this_property": ["HSE06 single point with band energies (46 atoms, 30 k-points, bands at 5 k-points): 78 s on 32 vCPUs (AMD EPYC).", "r²SCAN single point with independent-particle optics (46 atoms, 36 k-points, 326 bands, k·p interpolation between the k-points): 58 s on 16 vCPUs (AMD EPYC).", "r²SCAN single point with independent-particle optics (46 atoms, 36 k-points, 1 k-point for the optics, 88 empty bands): 23 s on 16 vCPUs (AMD EPYC).", "Together these used 63 vCPU-minutes."]}}